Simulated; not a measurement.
{"formula": "FrRb4Br5", "space_group": "Immm", "property": "electric field gradients and quadrupole couplings", "method": {"name": "r²SCAN+rVV10", "program": "dft", "known_error": "In our tests on 74 crystals, 83 quadrupole couplings of various elements lay typically 10% from the measured ones, and within 25% four times in five, though small ones can be far off."}, "notes": ["The gradients are for atoms at rest. Vzz is the tensor's principal value of largest size. A coupling is the size of eQVzz/h, for the isotope's tabulated quadrupole moment Q (Stone, IAEA, INDC(NDS)-0833, 2021). A site's number counts its element's sites in the structure's order.", "We haven't compared a gradient at Fr with measurement, so the known error doesn't cover it.", "The values leave out spin–orbit coupling.", "The remaining notes are on the crystal's structure and ground state.", "Nearly all the compounds of Fr from which the hull is built are copies of like elements' compounds, so a missing competing phase is likelier than usual.", "The gap of a halide in r²SCAN+rVV10 is typically 25 to 35% too narrow, by our tests.", "With spin–orbit coupling a gap in r²SCAN+rVV10 is usually too narrow, so it needn't be nearer the real one than the gap without."], "structure": {"cell": {"a": 4.894, "b": 6.989, "c": 24.672}, "sites": [["Fr", "2a", 0, 0, 0], ["Rb", "4i", 0, 0, 0.2045], ["Rb", "4i", 0, 0, 0.3989], ["Br", "2d", 0.5, 0, 0.5], ["Br", "4j", 0.5, 0, 0.1092], ["Br", "4j", 0.5, 0, 0.302]], "relaxed_in": "r²SCAN+rVV10", "starting_structure": "a guess, made by putting other elements into another crystal's structure, with its cell estimated from like compounds, by learned potentials and a fit to DFT's volumes"}, "values": {"sites": {"Fr": {"Vzz_1e21_V_per_m2": 9.78, "asymmetry": 0.55}, "Rb1": {"Vzz_1e21_V_per_m2": 1.07, "asymmetry": 0.53, "isotope": "87Rb", "quadrupole_coupling_size_MHz": 3.46, "highest_NQR_line_MHz": 1.81}, "Rb2": {"Vzz_1e21_V_per_m2": 0.42, "asymmetry": 0.46, "isotope": "87Rb", "quadrupole_coupling_size_MHz": 1.37, "highest_NQR_line_MHz": 0.708}, "Br1": {"Vzz_1e21_V_per_m2": -3.67, "asymmetry": 0.21, "Vzz_axis": "along b (towards a neighbouring Fr)", "isotope": "79Br", "quadrupole_coupling_size_MHz": 27.4, "highest_NQR_line_MHz": 13.8}, "Br2": {"Vzz_1e21_V_per_m2": 1.61, "asymmetry": 0.42, "Vzz_axis": "along b (towards a neighbouring Rb)", "isotope": "79Br", "quadrupole_coupling_size_MHz": 12.0, "highest_NQR_line_MHz": 6.19}, "Br3": {"Vzz_1e21_V_per_m2": 0.34, "asymmetry": 0.68, "Vzz_axis": "along b (towards a neighbouring Rb)", "isotope": "79Br", "quadrupole_coupling_size_MHz": 2.53, "highest_NQR_line_MHz": 1.36}}}, "ground_state": {"method": "r²SCAN+rVV10", "program": "dft", "energy_above_hull_meV_per_atom": 22, "magnetic_order": "none"}, "notes_on_the_results": {"notes": ["By Löwdin's projections, Br1's p orbital along the axis of Vzz holds 1.93 electrons, and the two across it 1.93 each on average; Br2's p orbital along the axis of Vzz holds 1.93 electrons, and the two across it 1.93 each on average; Br3's p orbital along the axis of Vzz holds 1.93 electrons, and the two across it 1.93 each on average. These counts move charge from anions to cations, so they compare only between sites with like neighbours, and to about 0.03 electron. In our tests an imbalance of under 0.2 electron followed the gradient poorly."]}, "run_times": {"this_property": ["r²SCAN+rVV10 single point with electric field gradients (10 atoms, 96 k-points): 34 s on 4 vCPUs (Intel Xeon).", "r²SCAN+rVV10 single point (10 atoms, 96 k-points): 46 s on 4 vCPUs (Intel Xeon).", "Together these used 5.3 vCPU-minutes."]}}